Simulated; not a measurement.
{"formula": "Ca3MoN4", "space_group": "Pnma", "property": "relaxed structure and formation energy", "method": {"name": "r²SCAN", "program": "dft", "known_error": "On compounds other than oxides and halides in our tests, it missed measured formation enthalpies by 0.06 eV per atom and volumes by 1.6% on average. Its competing phases and elements may have used any of our builds. Put on one zero, their energies agreed within 0.13 meV per atom in nine of ten, but about one magnetic run in fifty ended in another state."}, "notes": ["The hull is built from a list of measured and predicted phases of these elements, in the same method. Most of those were relaxed by a learned potential and then loosely by DFT, which in a few left the potential's cell as it was.", "In our tests the cohesive energies of 22 transition metals missed by 0.4 eV per atom on average, and a compound carries its elements' errors in proportion.", "A label such as Ca1 counts that element's sites, in the structure's order.", "The formation energy is relative to fcc Ca, bcc Mo and N₂ molecules.", "The gap in r²SCAN is typically 20 to 30% too narrow, by our tests."], "caution": "Some of these results are doubtful; see the notes after them.", "values": {"formation_energy_eV_per_atom": -1.141, "energy_above_hull_meV_per_atom": 68, "cohesive_energy_eV_per_atom": 5.02, "band_gap_eV": 2.22, "gap_is_direct": false, "least_direct_gap_eV": 2.39, "density_g_per_cm3": 3.93, "volume_Å3_per_atom": 14.37, "magnetic_order": "none", "dimensions_of_bonding": 3, "is_polar": false, "nearest_neighbours_Å": {"Mo–N": 1.85, "Ca–N": 2.41}, "neighbours": {"Ca1": "7 N at 2.41 to 2.97 Å", "Ca2": "7 N at 2.46 to 2.85 Å", "Mo": "4 N (2 at 1.85, 1 at 1.87 and 1 at 1.91 Å) [MoN₄ tetrahedron]", "N1": "1 Mo at 1.91 Å and 6 Ca at 2.41 to 2.85 Å", "N2": "1 Mo at 1.87 Å and 5 Ca (1 at 2.43, 2 at 2.57 and 2 at 2.70 Å)", "N3": "1 Mo at 1.85 Å and 5 Ca (4 at 2.46 to 2.56 and 1 at 2.97 Å)"}, "shortest_distances_of_other_pairs_Å": {"Ca–Mo": 3.08, "Ca–Ca": 3.12}, "lowest_mixture_of_other_formulas": [{"formula": "Ca5Mo2N7", "space_group": "P-1", "share_of_atoms": 0.875, "formation_energy_eV_per_atom": -1.18, "structure_is_by_analogy": true}, {"formula": "CaN", "space_group": "C2/m", "share_of_atoms": 0.125, "formation_energy_eV_per_atom": -0.856, "structure_is_by_analogy": true}], "energy_above_that_mixture_meV_per_atom": -2}, "structure": {"cell": {"a": 6.286, "b": 7.887, "c": 9.272}, "sites": [["Ca", "4c", 0.1736, 0.25, -0.0681], ["Ca", "8d", 0.1374, 0.4774, 0.2062], ["Mo", "4c", 0.1485, 0.25, 0.4843], ["N", "4c", 0.0663, 0.25, 0.6828], ["N", "4c", 0.4124, 0.25, 0.1383], ["N", "8d", 0.1896, 0.5613, 0.9417]], "relaxed_in": "r²SCAN", "before_relaxation": {"source": "a guess, made by putting other elements into a known structure and scaling its cell", "space_group": "Pnma", "cell": {"a": 7.271, "b": 8.666, "c": 7.682}, "sites": [["Ca", "4c", 0.1451, 0.25, 0.0539], ["Ca", "8d", 0.0589, 0.5449, 0.2799], ["Mo", "4c", 0.2128, 0.25, 0.508], ["N", "4c", 0.1929, 0.25, 0.7452], ["N", "4c", 0.4863, 0.25, 0.0821], ["N", "8d", 0.1676, 0.5769, 0.9474]]}}, "notes_on_the_results": {"notes": ["DFT reaches this structure both by itself and after a learned potential has taken the relaxation's first steps. No distortion of lower symmetry was looked for, except any that an order of spins or orbitals brings, so the crystal may be unstable against one.", "The crystal's relaxation moved far from the starting structure.", "Through its 7 N, Ca1 shares faces with 6 Ca, edges with 2 Ca and 2 Mo, and corners with 8 Ca and 3 Mo. Through its 7 N, Ca2 shares faces with 5 Ca, edges with 3 Ca and 2 Mo, and corners with 9 Ca and 3 Mo. Through its 4 N, Mo shares edges with 6 Ca, and corners with 9 Ca.", "The crystal lies 68 meV per atom above another structure of this formula, one from OQMD in space group Pmn2_1. That structure has a formation energy of −1.209 eV per atom and 16.3 Å³ per atom, and is listed with 16 atoms in its primitive cell. On its own mesh of k-points, that structure's gap is 3.0 eV in r²SCAN.", "No moments survive from a start with parallel spins.", "The band gap is indirect, from the zone-boundary point k = (0.5, 0, 0) to Γ. The least direct gap lies at a point near k = (0.11, 0, 0). Here k is in the reciprocal axes of the conventional cell."]}, "run_times": {"relaxation_and_ground_state": ["The learned potential PET-MAD, first guess at the structure, which DFT may not use (32 atoms): 23 s on 4 vCPUs (AMD EPYC).", "r²SCAN single point, 2 runs (32 atoms, 24 k-points, spin-polarised): 38 s each on 4 vCPUs (Intel Xeon).", "r²SCAN single point (32 atoms, 80 k-points): 12 s on 16 vCPUs (AMD EPYC).", "r²SCAN relaxation, 6 runs (32 atoms): from 6 s (3×3×3 k-mesh, 2 steps) to 24 s (24 k-points, 13 steps) on 16 vCPUs, summing to 79 s.", "r²SCAN single point with band energies, 3 runs (32 atoms, 24 k-points): from 7 s (bands at 14 k-points) to 62 s (bands at 57 k-points) on 16 vCPUs, summing to 82 s.", "Together these used 53 vCPU-minutes."]}}